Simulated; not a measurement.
{"formula": "K3Ta2AsSe11", "space_group": "Cc", "property": "a calculation that gave no result", "of": "relaxed structure and ground state", "method": {"name": "LAK", "program": "VASP 6.6.1", "in_general": "The crystal is relaxed with density functional theory in VASP, a plane-wave PAW code, using LAK, a meta-GGA functional, with spin. DFT starts from a learned potential's guess (PET-MAD or PET-OMat) where that lies near the starting structure, and from the starting structure too where the guess goes far. A few collinear magnetic orders are tried wherever a moment survives, and the relaxation keeps the starting symmetry unless such an order lowers it. All this is at 0 K, for perfectly ordered crystals, without zero-point energy, spin–orbit coupling, a Hubbard U or long-range dispersion forces. VASP gives the energies, forces and stresses, and our own optimiser moves the atoms and the cell, with the stress corrected for the finite cutoff."}, "notes": ["Its times may leave out other runs that it had begun."], "structure": {"relaxed_in": null, "starting_structure": "a measured one from the Crystallography Open Database", "before_relaxation": {"space_group": "Cc", "cell": {"a": 14.924, "b": 12.938, "c": 9.943, "beta": 100.32}, "sites": [["K", "4a", 0, 0.0675, 0], ["K", "4a", 0.1196, 0.4193, 0.7515], ["K", "4a", 0.2468, 0.0768, 0.6657], ["Ta", "4a", 0.2014, 0.2274, 0.272], ["Ta", "4a", 0.3861, 0.2904, 0.0871], ["As", "4a", 0.4651, 0.1494, 0.818], ["Se", "4a", 0.0383, 0.1704, 0.6733], ["Se", "4a", 0.0902, 0.3098, 0.0718], ["Se", "4a", 0.1208, 0.3481, 0.4265], ["Se", "4a", 0.1297, 0.0765, 0.3289], ["Se", "4a", 0.2062, 0.2015, 0.0126], ["Se", "4a", 0.3006, 0.4625, 0.0241], ["Se", "4a", 0.3089, 0.4046, 0.2488], ["Se", "4a", 0.3337, 0.2471, 0.4821], ["Se", "4a", 0.3703, 0.1554, 0.2944], ["Se", "4a", 0.3952, 0.3136, 0.828], ["Se", "4a", 0.4006, 0.0925, 0.0125]]}}, "notes_on_the_results": {"notes": ["The electrons did not reach self-consistency."]}, "run_times": {"this_calculation": ["The learned potential PET-MAD, first guess at the structure, which DFT may not use (34 atoms): 11 s on 4 vCPUs (Intel Xeon).", "VASP, LAK single point, with its SCF unconverged, 2 runs (34 atoms, 9 k-points, spin-polarised, light settings): 15 to 18 min each on 16 vCPUs (Intel Xeon).", "VASP, check of an input that wasn't run, unfinished: 2 s on 16 vCPUs (AMD EPYC).", "Together these used 8.9 vCPU-hours."]}}